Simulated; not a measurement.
{"formula": "KGdCu2F8", "space_group": "I422", "property": "relaxed structure and formation energy", "method": {"name": "r²SCAN", "program": "dft", "known_error": "On oxides and halides in our tests, it missed measured formation enthalpies by 0.07 eV per atom and volumes by 1% on average. Its competing phases and elements may have used any of our builds. Put on one zero, their energies agreed within 0.13 meV per atom in nine of ten, but about one magnetic run in fifty ended in another state."}, "notes": ["A learned potential took the relaxation's first steps, and DFT finished it. No distortion of lower symmetry was looked for, except any that an order of spins or orbitals brings, so the crystal may be unstable against one.", "The hull is built from a list of measured and predicted phases of these elements, in the same method. Most of those were relaxed by a learned potential and then loosely by DFT, which in a few left the potential's cell as it was.", "In our tests the cohesive energies of 22 transition metals missed by 0.4 eV per atom on average, and a compound carries its elements' errors in proportion.", "The formation energy is relative to bcc K, ferromagnetic hcp Gd, fcc Cu and F₂ molecules.", "Our list of phases has no other structure of this formula, so none was compared.", "Its gap is called direct or indirect in the zone of the magnetic cell, which is twice as large as the crystal's primitive cell and folds its bands.", "r²SCAN can choose the wrong magnetic order, or give one to a crystal that really has none."], "caution": "Some of these results are doubtful; see the notes after them.", "structure": {"cell": {"a": 5.675, "c": 10.337}, "sites": [["K", "2a", 0, 0, 0], ["Gd", "2b", 0, 0, 0.5], ["Cu", "4d", 0, 0.5, 0.25], ["F", "16k", 0.1453, 0.3077, 0.6241]], "relaxed_in": "r²SCAN", "before_relaxation": {"source": "a calculated one, made by putting other elements into a structure from the Materials Project or the Crystallography Open Database and relaxing it with the learned potential PET-OMat", "space_group": "I422", "cell": {"a": 5.779, "c": 10.417}, "sites": [["K", "2a", 0, 0, 0], ["Gd", "2b", 0, 0, 0.5], ["Cu", "4d", 0, 0.5, 0.25], ["F", "16k", 0.1425, 0.307, 0.6234]]}}, "values": {"formation_energy_eV_per_atom": -2.904, "energy_above_hull_meV_per_atom": 20, "cohesive_energy_eV_per_atom": 4.55, "band_gap_eV": 2.44, "gap_is_direct": false, "least_direct_gap_eV": 2.5, "density_g_per_cm3": 4.74, "volume_Å3_per_atom": 13.87, "magnetic_order": "antiferromagnetic", "kind_of_order_is_decided_in_this_method": true, "net_moment_μB_per_formula_unit": 0.0, "dimensions_of_bonding": 3, "is_polar": false, "nearest_neighbours_Å": {"Cu–F": 1.89, "Gd–F": 2.32, "K–F": 2.62}, "neighbours": {"K": "8 F at 2.62 Å", "Gd": "8 F at 2.32 Å [GdF₈ square antiprism]", "Cu": "4 F at 1.89 Å [CuF₄ square]", "F": "1 Cu at 1.89 Å, 1 Gd at 2.32 Å and 1 K at 2.62 Å"}, "shortest_distances_of_other_pairs_Å": {"K–Cu": 3.84, "Gd–Cu": 3.84}, "lowest_mixture_of_other_formulas": [{"formula": "KCuF3", "space_group": "I4/mcm", "share_of_atoms": 0.417, "formation_energy_eV_per_atom": -2.39, "structure_is_from": "the Materials Project"}, {"formula": "GdF3", "space_group": "Pnma", "share_of_atoms": 0.333, "formation_energy_eV_per_atom": -4.412, "structure_is_by_analogy": true}, {"formula": "CuF2", "space_group": "P2_1/c", "share_of_atoms": 0.25, "formation_energy_eV_per_atom": -1.833, "structure_is_from": "the Materials Project"}], "energy_above_that_mixture_meV_per_atom": 20}, "notes_on_the_results": {"notes": ["The lowest orders that were compared lie within 1 meV per magnetic atom of each other, so in this method the crystal would order only below about 10 K, if at all, unless other pairs of spins couple more strongly.", "Through its 8 F, Gd shares corners with 8 Cu. Through its 4 F, Cu shares corners with 4 Gd. That count leaves out K.", "Without a U, the gap in r²SCAN of a compound with moments on an open d shell can be several times too narrow."]}, "run_times": {"relaxation_and_ground_state": ["r²SCAN single point, 14 runs (spin-polarised): from 15 s (12 atoms, 4×4×4 k-mesh, light settings) to 56 s (24 atoms, 32 k-points, light settings) on 4 vCPUs (Intel Xeon), summing to 8.0 min.", "r²SCAN single point (24 atoms, 128 k-points, spin-polarised): 24 s on 16 vCPUs (Intel Xeon).", "r²SCAN relaxation (12 atoms, 75 k-points, spin-polarised, 5 steps): 47 s on 4 vCPUs (Intel Xeon).", "r²SCAN single point with band energies, 2 runs (24 atoms, 128 k-points, spin-polarised): 18 s (bands at 48 k-points) and 42 s (bands at 16 k-points) on 16 vCPUs.", "Together these used 58 vCPU-minutes."]}}